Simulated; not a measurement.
{"formula": "PtGe2", "space_group": "Pnnm", "property": "phonon spectrum", "method": {"name": "harmonic phonons by finite displacements in r²SCAN", "program": "The DFT code for the forces and phonopy 4.13 for the interpolation, with our own scripts for the force constants and sums", "known_error": "In our tests on crystals that r²SCAN makes metals without moments, the entropy at 298 K was typically 2% from the measured one and at worst 13% too low (13 crystals), the highest optical frequency at Γ, without any longitudinal shift, typically 4% and at worst 14% (14), and the zone's boundary wasn't tested."}, "notes": ["The force constants are from frozen waves at 12 distinct wavevectors, on a superlattice that is at least 11 Å across.", "The electrons are smeared by 0.15 eV, which weakens any anomaly that comes from the Fermi surface.", "The sums over the modes are given whether or not the crystal survives to each temperature, and leave out anharmonicity, thermal expansion and the electrons' part.", "The k-points can move a metal's low modes far: in our tests a denser mesh raised one by half in one metal, and made a large imaginary one real in another.", "An instability that the Fermi surface causes between the calculated wavevectors could be missed, as could a weak one to a uniform strain.", "The Debye temperature is that of a Debye spectrum with the same mean frequency, and can lie far from the usual one, which rests on the sound waves.", "The dispersion's lines are in the reciprocal axes of the conventional cell, and run from Γ up to the wave that doubles the primitive cell. A point with * is interpolated, which is least sure for the lowest branches, and can make a real mode imaginary.", "Wavevectors q are in the reciprocal axes of the conventional cell.", "The values leave out spin–orbit coupling."], "caution": "The crystal's structure or ground state is in some doubt; see the notes after the results.", "structure": {"cell": {"a": 5.763, "b": 6.227, "c": 2.962}, "sites": [["Pt", "2a", 0, 0, 0], ["Ge", "4g", 0.168, 0.3732, 0]], "relaxed_in": "r²SCAN", "starting_structure": "a measured one from the Crystallography Open Database"}, "values": {"has_imaginary_modes": false, "highest_frequency_cm-1": 253, "optical_frequencies_at_gamma_cm-1": [80, 100, 108, 109, 110, 121, 132, 149, 153, 191, 215, 216, 234, 235, 253], "frequencies_at_zone_boundary_cm-1": {"q = (1/2, 0, 1/2)": [46, 46, 86, 86, 111, 111, 155, 155, 179, 179, 187, 187, 196, 196, 219, 219, 236, 236], "q = (0, 1/2, 0)": [48, 48, 71, 71, 105, 105, 111, 111, 129, 129, 138, 138, 209, 209, 223, 223, 242, 242], "q = (0, 0, 1/2)": [64, 64, 96, 96, 121, 121, 134, 134, 176, 176, 184, 184, 200, 200, 212, 212, 236, 236], "q = (1/2, 0, 0)": [71, 71, 75, 75, 106, 106, 107, 107, 126, 126, 138, 138, 204, 204, 226, 226, 238, 238], "q = (1/2, 1/2, 0)": [72, 72, 78, 78, 104, 104, 119, 119, 128, 128, 131, 131, 215, 215, 225, 225, 236, 236], "q = (1/2, 1/2, 1/2)": [77, 77, 96, 96, 110, 110, 131, 131, 187, 187, 188, 188, 206, 206, 220, 220, 233, 233], "q = (0, 1/2, 1/2)": [81, 81, 102, 102, 110, 110, 139, 139, 180, 180, 186, 186, 211, 211, 213, 213, 233, 233]}, "dispersion_cm-1": {"(ζ, 0, 0)": {"ζ = 0": [0, 0, 0, 80, 100, 108, 109, 110, 121, 132, 149, 153, 191, 215, 216, 234, 235, 253], "ζ = 1/8*": [21, 21, 32, 81, 102, 107, 109, 109, 122, 131, 148, 152, 192, 215, 216, 234, 236, 251], "ζ = 1/4*": [40, 42, 62, 82, 101, 106, 107, 109, 123, 130, 145, 148, 194, 213, 217, 234, 237, 245], "ζ = 3/8*": [57, 60, 79, 82, 96, 106, 109, 110, 125, 128, 140, 143, 198, 210, 221, 231, 237, 239], "ζ = 1/2": [71, 71, 75, 75, 106, 106, 107, 107, 126, 126, 138, 138, 204, 204, 226, 226, 238, 238]}, "(0, ζ, 0)": {"ζ = 0": [0, 0, 0, 80, 100, 108, 109, 110, 121, 132, 149, 153, 191, 215, 216, 234, 235, 253], "ζ = 1/8*": [12, 20, 32, 77, 98, 109, 110, 110, 122, 132, 147, 152, 194, 214, 216, 234, 236, 252], "ζ = 1/4*": [24, 39, 61, 69, 93, 110, 111, 112, 124, 131, 142, 149, 201, 213, 217, 232, 237, 249], "ζ = 3/8*": [36, 57, 59, 81, 90, 111, 111, 111, 127, 130, 139, 143, 206, 211, 219, 228, 239, 245], "ζ = 1/2": [48, 48, 71, 71, 105, 105, 111, 111, 129, 129, 138, 138, 209, 209, 223, 223, 242, 242]}, "(0, 0, ζ)": {"ζ = 0": [0, 0, 0, 80, 100, 108, 109, 110, 121, 132, 149, 153, 191, 215, 216, 234, 235, 253], "ζ = 1/8*": [24, 38, 40, 83, 101, 106, 119, 121, 128, 135, 150, 154, 191, 214, 216, 232, 234, 250], "ζ = 1/4": [43, 62, 71, 87, 98, 108, 130, 133, 152, 152, 160, 164, 190, 211, 215, 224, 231, 245], "ζ = 3/8*": [56, 68, 92, 105, 106, 110, 130, 136, 169, 171, 176, 180, 190, 211, 212, 214, 232, 240], "ζ = 1/2": [64, 64, 96, 96, 121, 121, 134, 134, 176, 176, 184, 184, 200, 200, 212, 212, 236, 236]}}, "density_of_states": {"bin_width_cm-1": 20, "percent_of_modes": [0, 1, 4, 9, 9, 11, 13, 8, 7, 6, 14, 15, 2]}, "mean_frequency_cm-1": 151, "mean_frequency_by_element_cm-1": {"Pt": 110, "Ge": 171}, "debye_temperature_of_the_mean_frequency_K": 290, "widest_gap_cm-1": 0, "zero_point_energy_meV_per_atom": 28.1, "vibrational_free_energy_meV_per_atom": {"50 K": 27, "100 K": 23, "200 K": 2, "298 K": -30, "600 K": -172, "1000 K": -419}, "vibrational_entropy_J_per_K_mol_atoms": {"50 K": 4.0, "100 K": 12.8, "200 K": 26.6, "298 K": 35.9, "600 K": 52.8, "1000 K": 65.5}, "isochoric_heat_capacity_J_per_K_mol_atoms": {"50 K": 8.1, "100 K": 16.9, "200 K": 22.4, "298 K": 23.7, "600 K": 24.6, "1000 K": 24.8}, "isochoric_specific_heat_at_298_K_J_per_g_K": 0.209, "mean_on_site_force_constant_N_per_m": {"Pt": 166, "Ge": 139}, "rms_displacement_along_one_axis_at_298_K_Å": {"Pt": 0.075, "Ge": 0.081}, "rms_displacement_along_one_axis_at_0_K_Å": {"Pt": 0.031, "Ge": 0.04}, "rms_displacement_by_axis_at_298_K_Å": {"Pt": {"a": 0.074, "b": 0.069, "c": 0.083}, "Ge": {"a": 0.077, "b": 0.077, "c": 0.089}}}, "ground_state": {"method": "r²SCAN", "program": "dft", "energy_above_hull_meV_per_atom": 16, "magnetic_order": "none"}, "notes_on_the_results": {"notes": ["The zone's boundary is listed only where a wave doubles the cell. The softest mode there has 60% of its kinetic energy on Pt and 40% on Ge.", "The spectrum has no gap wider than 6 cm⁻¹.", "The remaining notes are on the crystal's structure and ground state.", "Learned potentials relaxed some other structures of this formula and put them higher, and DFT didn't calculate them, so one may still be lower."]}, "run_times": {"this_property": ["r²SCAN single point (6 atoms, 864 k-points): 20 s on 4 vCPUs (AMD EPYC).", "r²SCAN single point, 42 runs: from 15 s (6 atoms, 864 k-points) to 1.7 min (24 atoms, 216 k-points) on 16 vCPUs, summing to 32 min.", "phonopy, phonon spectrum and thermal properties from given force constants (6 atoms): 2 s on 4 vCPUs (AMD EPYC).", "phonopy, phonon density of states from given force constants (6 atoms): 2 s on 4 vCPUs (AMD EPYC).", "phonopy, phonon dispersion from given force constants (6 atoms): 1 s on 4 vCPUs (AMD EPYC).", "Together these used 8.5 vCPU-hours."]}}